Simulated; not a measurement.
{"formula": "C26H32N2O2", "space_group": "P1", "property": "orbital make-up of the electronic states", "method": {"name": "r²SCAN+rVV10, with Löwdin's projections of the states", "program": "our DFT code", "known_error": "In our tests on 61 crystals, our DFT code and VASP agreed within 0.05 eV on a centre and 1 point on a share nine times in ten, but another choice of orbitals often changes a share by 10 to 60% of itself, and typically moves a centre by 0.1 eV, or by 0.3 for an early metal's d and 0.7 for a metal's p."}, "notes": ["Our DFT code projects the states on free atoms' orbitals, made orthogonal by Löwdin's method, and our own script averages over energy, so counts and shares are approximate.", "A shell's centre is the mean energy of the middle 80% of its filled states, over all its element's atoms, and its marks are the means around their 10% and 90% points. Its count includes its share of the bonds, so a formally empty shell has one too.", "What a shell has below the lowest energy that is counted, as in the 2s bands of N, O and F, is left out, so its count can be short.", "Energies are from the valence-band top, and states are counted down to −12 eV. A shell may have gaps between its marks, so its centre is a mean and needn't be a level. Weight in a distant band can pull a mark far out, and the centre too.", "The shares of the highest filled and the lowest empty state are means over any states that are degenerate with them. Those within 0.3 eV can differ, since a flatter band nearby can outweigh that state.", "The rest of the states lies in shells that aren't named, such as most elements' outer s, or in no orbital, as between the atoms.", "The remaining notes are on the crystal's structure and ground state.", "In a crystal of molecules, the gap in r²SCAN+rVV10 was typically 35 to 45% narrower than by G₀W₀ in our tests."], "caution": "The crystal's structure or ground state is in some doubt; see the notes after the results.", "structure": {"cell": {"a": 6.195, "b": 9.461, "c": 10.017, "alpha": 67.52, "beta": 86.14, "gamma": 83.86}, "sites": [["C", "1a", 0, 0, 0], ["C", "1a", -0.0468, 0.9475, 0.5575], ["C", "1a", 0.0287, 0.6672, 0.4465], ["C", "1a", 0.173, 0.6838, 0.9741], ["C", "1a", 0.1333, 0.8185, 0.3934], ["C", "1a", 0.2201, 0.5691, 0.9194], ["C", "1a", 0.1632, 0.872, 0.5165], ["C", "1a", 0.2852, 0.1541, 0.8764], ["C", "1a", 0.3443, 0.8004, 0.3137], ["C", "1a", 0.4113, 0.1317, 0.642], ["C", "1a", 0.3708, 0.372, 0.2705], ["C", "1a", 0.4787, 0.1525, 0.7763], ["C", "1a", 0.4273, 0.2509, 0.2257], ["C", "1a", 0.5875, 0.301, 0.7404], ["C", "1a", 0.6176, 0.9607, 0.1733], ["C", "1a", 0.645, 0.2192, 0.1899], ["C", "1a", 0.7027, 0.8497, 0.1199], ["C", "1a", 0.7223, 0.0963, 0.1375], ["C", "1a", 0.7184, 0.4325, 0.2505], ["C", "1a", 0.8012, 0.3045, 0.6553], ["C", "1a", 0.8071, 0.6985, 0.9074], ["C", "1a", 0.792, 0.3146, 0.2049], ["C", "1a", 0.8716, 0.5853, 0.8534], ["C", "1a", 0.8911, 0.867, 0.0326], ["C", "1a", 0.9118, 0.1125, 0.0502], ["C", "1a", 0.9599, 0.7503, 0.9707], ["H", "1a", -0.0126, 0.219, 0.017], ["H", "1a", -0.0282, 0.9741, 0.6527], ["H", "1a", 0.0028, 0.6325, 0.3569], ["H", "1a", 0.0275, 0.9068, 0.3142], ["H", "1a", 0.1322, 0.5759, 0.5242], ["H", "1a", 0.1691, 0.2526, 0.8233], ["H", "1a", 0.2992, 0.7182, 0.0219], ["H", "1a", 0.2021, 0.3967, 0.2984], ["H", "1a", 0.2255, 0.7735, 0.6104], ["H", "1a", 0.3375, 0.0239, 0.6716], ["H", "1a", 0.2922, 0.2253, 0.5826], ["H", "1a", 0.2866, 0.9542, 0.4837], ["H", "1a", 0.312, 0.7663, 0.2247], ["H", "1a", 0.3364, 0.1637, 0.9751], ["H", "1a", 0.3842, 0.5135, 0.925], ["H", "1a", 0.3036, 0.1821, 0.2186], ["H", "1a", 0.4611, 0.712, 0.3837], ["H", "1a", 0.4744, 0.3993, 0.6806], ["H", "1a", 0.5498, 0.1305, 0.5691], ["H", "1a", 0.5953, 0.0561, 0.835], ["H", "1a", 0.6171, 0.3127, 0.8423], ["H", "1a", 0.6227, 0.7454, 0.1477], ["H", "1a", 0.6404, 0.749, 0.8975], ["H", "1a", 0.7546, 0.5457, 0.8023], ["H", "1a", 0.7755, 0.3166, 0.5446], ["H", "1a", 0.8906, 0.3997, 0.6503], ["H", "1a", 0.9045, 0.1983, 0.7061], ["H", "1a", 0.833, 0.5065, 0.2615], ["H", "1a", 0.8196, 0.874, 0.5813], ["H", "1a", 0.8712, 0.6761, 0.4999], ["H", "1a", 0.9038, 0.055, 0.4687], ["H", "1a", 0.9637, 0.2973, 0.1818], ["O", "1a", 0.1826, 0.0142, 0.915], ["O", "1a", 0.4359, 0.9452, 0.2585], ["N", "1a", 0.0741, 0.5189, 0.8595], ["N", "1a", 0.5108, 0.4637, 0.2831]], "relaxed_in": "r²SCAN+rVV10", "starting_structure": "a measured one from the Crystallography Open Database"}, "values": {"filled_shells": {"C 2p": {"electrons_per_atom": 2.8, "centre_eV": -5.02, "lower_mark_eV": -9.2, "upper_mark_eV": -1.9}, "H 1s": {"electrons_per_atom": 0.7, "centre_eV": -5.33, "lower_mark_eV": -9.9, "upper_mark_eV": -2.5}, "O 2p": {"electrons_per_atom": 4.2, "centre_eV": -4.75, "lower_mark_eV": -8.7, "upper_mark_eV": -1.2}, "N 2p": {"electrons_per_atom": 3.6, "centre_eV": -3.8, "lower_mark_eV": -9.7, "upper_mark_eV": -1.2}}, "shares_within_0.3_eV_of_the_valence_band_top_percent": {"C 2p": 59, "O 2p": 33, "H 1s": 4, "N 2p": 3, "the rest": 1}, "shares_within_0.3_eV_of_the_conduction_band_bottom_percent": {"C 2p": 78, "N 2p": 17, "O 2p": 1, "H 1s": 1, "the rest": 4}, "shares_of_the_highest_filled_state_percent": {"C 2p": 59, "O 2p": 32, "H 1s": 5, "N 2p": 3, "the rest": 1}, "shares_of_the_lowest_empty_state_percent": {"C 2p": 76, "N 2p": 19, "H 1s": 1, "the rest": 4}}, "ground_state": {"method": "r²SCAN+rVV10", "program": "our DFT code", "energy_above_hull_meV_per_atom": 152, "magnetic_order": "none"}, "notes_on_the_results": {"notes": ["The remaining notes are on the crystal's structure and ground state.", "The crystal's relaxation moved far from the starting structure.", "Its volume ends 7% smaller than in the measured structure from which it began. The calculation leaves out thermal and zero-point expansion."]}, "run_times": {"this_property": ["Our DFT code, r²SCAN+rVV10 single point with density of states (62 atoms, 36 k-points, 378-point k-mesh for the density of states): 4.0 min on 16 vCPUs (AMD EPYC)."]}}